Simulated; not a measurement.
{"material": "amorphous Ga₂Ti₂O₇ on GaN", "family": "amorphous insulators on GaN and silicon carbide", "design": {"channel": "GaN", "host": "Ti", "guest": "Ga", "share": 0.5, "nitrogen": 0}, "what": "one periodic stack of amorphous Ga₂Ti₂O₇ and GaN(0001), with two interfaces", "formula": "Ga142Ti22H18N120O86", "method": "Quenched from the melt with the learned potential PET-MAD, and partly relaxed in r²SCAN with the channel's inner planes held. The barriers use this stack's line-up, HSE06 edges for the channel, and dielectric-dependent PBE0 edges for the vibrating glass. The channel is two mirrored halves, whose backs are capped with hydrogen and face each other across a gap.", "check_against_measurements": {"summary": "Barriers for holes were compared with 18 photoemission values from three groups, mostly of simple oxides on GaN. A change of insulator within one group's values was 0.63 eV off, against 1.03 eV for predicting no change, but among the metal oxides alone it was hardly better than predicting no change. Barriers for electrons failed the same check (1.6 eV off, no better than no change), and oxynitrides, the interface's own dipole and the other properties are unchecked.", "properties": {"barrier for holes": {"bar": "missed, with an error in a change of 0.63 eV, where 0.5 was allowed and predicting no change gives 1.03", "least_change_taken_as_resolved": "0.65 eV"}}, "failed": {"barrier for electrons": "an error in a change of 1.63 eV, against a bar of 0.50 and 1.60 for predicting no change"}}, "known_limit": "Against 12 measured cases on GaN and SiC, ten of this method's conduction edges were within about 0.8 eV, as often high as low. MgO's was about 3 eV too low, and that of an oxide of Al and Ti 1.5 eV too high. So a change in the barrier for electrons between insulators was no better than predicting none.", "caveats": ["By our own rule, a cell is partly crystallised if its cations' strongest Bragg peak is over half a perfect crystal's. Glassy ones have 0.15 to 0.4 of it, and some lie between.", "The hybrid's gaps of these glasses can miss those of real films by about 2 eV either way. Silica's is 9.9 eV against a measured 8.9 (Afanas'ev and Stesmans, 2000), and MgO's barriers on GaN are 2.3 eV for holes and 0.1 for electrons, against a measured 1.2 and 2.8 (Supardan and colleagues, 2019)."], "against_photoemission": "This very pair wasn't compared. In the check's Ga₂O₃ on GaN, the insulator's conduction edge over the channel's valence edge is 0.38 eV below one group's measured value, and the barrier for holes is within 0.1 eV of one group's measured value. In the check's TiO₂ on GaN, the insulator's conduction edge over the channel's valence edge is 0.53 eV above one group's measured value, and the barrier for holes is 0.34 eV above one group's measured value. This design may miss by another amount.", "quench_ps": 14.1, "partly_crystallised": false, "strongest_bragg_peak_of_the_cations": 0.287, "barriers_ev": {"electrons": 1.056, "holes": 1.153}, "r2scan_gap_at_one_k_point_ev": 2.286, "largest_force_left_ev_angstrom": 0.072, "structure_from_learned_potential": {"lattice_angstrom": [[9.567, 5.524, 0.0], [-9.567, 5.524, 0.0], [0.0, 0.0, 45.857]], "sites_fractional": [["Ga", 0.998, 0.5021, 0.611], ["Ga", 0.1686, 0.8393, 0.6103], ["Ga", 0.9907, 0.9967, 0.6079], ["Ga", 0.1655, 0.3339, 0.6114], ["Ga", 0.3315, 0.6707, 0.6115], ["Ga", 0.3361, 0.172, 0.6112], ["Ga", 0.4983, 0.5024, 0.6141], ["Ga", 0.6615, 0.8307, 0.612], ["Ga", 0.4993, 0.0035, 0.6112], ["Ga", 0.6639, 0.3429, 0.6133], ["Ga", 0.8412, 0.6686, 0.6134], ["Ga", 0.8279, 0.1642, 0.6098], ["N", 0.1646, 0.6688, 0.5978], ["N", 0.335, 0.0064, 0.597], ["N", 0.1632, 0.1657, 0.5982], ["N", 0.3314, 0.5018, 0.5986], ["N", 0.4993, 0.8359, 0.5972], ["N", 0.4987, 0.3395, 0.5972], ["N", 0.6699, 0.6669, 0.5999], ["N", 0.8238, 0.998, 0.5961], ["N", 0.6652, 0.1742, 0.599], ["N", 0.8328, 0.5007, 0.5975], ["N", 0.0013, 0.8349, 0.5962], ["N", 0.9982, 0.3333, 0.5981], ["Ga", 0.1665, 0.6669, 0.5551], ["Ga", 0.3336, 0.0011, 0.5548], ["Ga", 0.1669, 0.1668, 0.5551], ["Ga", 0.3338, 0.5004, 0.5557], ["Ga", 0.5002, 0.8338, 0.5551], ["Ga", 0.5004, 0.3348, 0.5553], ["Ga", 0.6674, 0.6663, 0.5563], ["Ga", 0.8313, 0.9992, 0.5542], ["Ga", 0.666, 0.1683, 0.5556], ["Ga", 0.8328, 0.5001, 0.5554], ["Ga", 0.9999, 0.8324, 0.5545], ["Ga", 0.0001, 0.3335, 0.5552], ["N", 0.0, 0.5, 0.5413], ["N", 0.1667, 0.8333, 0.5413], ["N", 0.0, 0.0, 0.5413], ["N", 0.1667, 0.3333, 0.5413], ["N", 0.3333, 0.6667, 0.5413], ["N", 0.3333, 0.1667, 0.5413], ["N", 0.5, 0.5, 0.5413], ["N", 0.6667, 0.8333, 0.5413], ["N", 0.5, 0.0, 0.5413], ["N", 0.6667, 0.3333, 0.5413], ["N", 0.8333, 0.6667, 0.5413], ["N", 0.8333, 0.1667, 0.5413], ["Ga", 0.0, 0.5, 0.4986], ["Ga", 0.1667, 0.8333, 0.4986], ["Ga", 0.0, 0.0, 0.4986], ["Ga", 0.1667, 0.3333, 0.4986], ["Ga", 0.3333, 0.6667, 0.4986], ["Ga", 0.3333, 0.1667, 0.4986], ["Ga", 0.5, 0.5, 0.4986], ["Ga", 0.6667, 0.8333, 0.4986], ["Ga", 0.5, 0.0, 0.4986], ["Ga", 0.6667, 0.3333, 0.4986], ["Ga", 0.8333, 0.6667, 0.4986], ["Ga", 0.8333, 0.1667, 0.4986], ["N", 0.1667, 0.6667, 0.4846], ["N", 0.3333, 1.0, 0.4846], ["N", 0.1667, 0.1667, 0.4846], ["N", 0.3333, 0.5, 0.4846], ["N", 0.5, 0.8333, 0.4846], ["N", 0.5, 0.3333, 0.4846], ["N", 0.6667, 0.6667, 0.4846], ["N", 0.8333, 1.0, 0.4846], ["N", 0.6667, 0.1667, 0.4846], ["N", 0.8333, 0.5, 0.4846], ["N", 0.0, 0.8333, 0.4846], ["N", 1.0, 0.3333, 0.4846], ["Ga", 0.1667, 0.6667, 0.4419], ["Ga", 0.3333, 1.0, 0.4419], ["Ga", 0.1667, 0.1667, 0.4419], ["Ga", 0.3333, 0.5, 0.4419], ["Ga", 0.5, 0.8333, 0.4419], ["Ga", 0.5, 0.3333, 0.4419], ["Ga", 0.6667, 0.6667, 0.4419], ["Ga", 0.8333, 1.0, 0.4419], ["Ga", 0.6667, 0.1667, 0.4419], ["Ga", 0.8333, 0.5, 0.4419], ["Ga", 0.0, 0.8333, 0.4419], ["Ga", 1.0, 0.3333, 0.4419], ["N", 0.0, 0.5, 0.428], ["N", 0.1667, 0.8333, 0.428], ["N", 0.0, 0.0, 0.428], ["N", 0.1667, 0.3333, 0.428], ["N", 0.3333, 0.6667, 0.428], ["N", 0.3333, 0.1667, 0.428], ["N", 0.5, 0.5, 0.428], ["N", 0.6667, 0.8333, 0.428], ["N", 0.5, 0.0, 0.428], ["N", 0.6667, 0.3333, 0.428], ["N", 0.8333, 0.6667, 0.428], ["N", 0.8333, 0.1667, 0.428], ["Ga", 0.0, 0.5, 0.3853], ["Ga", 0.1667, 0.8333, 0.3853], ["Ga", 0.0, 0.0, 0.3853], ["Ga", 0.1667, 0.3333, 0.3853], ["Ga", 0.3333, 0.6667, 0.3853], ["Ga", 0.3333, 0.1667, 0.3853], ["Ga", 0.5, 0.5, 0.3853], ["Ga", 0.6667, 0.8333, 0.3853], ["Ga", 0.5, 0.0, 0.3853], ["Ga", 0.6667, 0.3333, 0.3853], ["Ga", 0.8333, 0.6667, 0.3853], ["Ga", 0.8333, 0.1667, 0.3853], ["N", 0.1667, 0.6667, 0.3713], ["N", 0.3333, 1.0, 0.3713], ["N", 0.1667, 0.1667, 0.3713], ["N", 0.3333, 0.5, 0.3713], ["N", 0.5, 0.8333, 0.3713], ["N", 0.5, 0.3333, 0.3713], ["N", 0.6667, 0.6667, 0.3713], ["N", 0.8333, 1.0, 0.3713], ["N", 0.6667, 0.1667, 0.3713], ["N", 0.8333, 0.5, 0.3713], ["N", 0.0, 0.8333, 0.3713], ["N", 1.0, 0.3333, 0.3713], ["H", 0.3333, 1.0, 0.3491], ["H", 0.1667, 0.1667, 0.3491], ["H", 0.3333, 0.5, 0.3491], ["H", 0.5, 0.8333, 0.3491], ["H", 0.6667, 0.6667, 0.3491], ["H", 0.6667, 0.1667, 0.3491], ["H", 0.8333, 0.5, 0.3491], ["H", 0.0, 0.8333, 0.3491], ["H", 1.0, 0.3333, 0.3491], ["Ga", 0.9979, 0.4963, 0.9997], ["Ga", 0.1676, 0.8315, 0.9999], ["Ga", 0.0002, 0.9979, 0.0017], ["Ga", 0.1627, 0.3309, 0.0012], ["Ga", 0.3363, 0.6631, 0.9969], ["Ga", 0.3302, 0.1643, 0.9992], ["Ga", 0.5017, 0.4959, 0.0019], ["Ga", 0.6697, 0.8272, 0.0013], ["Ga", 0.4998, 0.9922, 0.9992], ["Ga", 0.6597, 0.321, 0.9997], ["Ga", 0.8336, 0.6635, 0.9998], ["Ga", 0.8308, 0.1632, 0.0014], ["N", 0.1696, 0.6619, 0.013], ["N", 0.3355, 0.9994, 0.0127], ["N", 0.1671, 0.1668, 0.0149], ["N", 0.3337, 0.4979, 0.0131], ["N", 0.4991, 0.8258, 0.0134], ["N", 0.4975, 0.3274, 0.0145], ["N", 0.6688, 0.6613, 0.0152], ["N", 0.8322, 0.9972, 0.0144], ["N", 0.6622, 0.1587, 0.0149], ["N", 0.8279, 0.4928, 0.0129], ["N", 0.9985, 0.8293, 0.0144], ["N", 0.997, 0.3312, 0.0148], ["Ga", 0.1677, 0.6658, 0.0558], ["Ga", 0.3342, 0.0005, 0.0559], ["Ga", 0.1675, 0.1671, 0.0569], ["Ga", 0.3334, 0.5005, 0.0562], ["Ga", 0.4992, 0.8319, 0.0561], ["Ga", 0.4997, 0.332, 0.0566], ["Ga", 0.6675, 0.666, 0.0571], ["Ga", 0.8332, 0.9999, 0.0568], ["Ga", 0.6658, 0.1656, 0.0568], ["Ga", 0.8324, 0.4988, 0.056], ["Ga", 0.9998, 0.8325, 0.0566], ["Ga", 0.9996, 0.3334, 0.0569], ["N", 0.0, 0.5, 0.0706], ["N", 0.1667, 0.8333, 0.0706], ["N", 0.0, 0.0, 0.0706], ["N", 0.1667, 0.3333, 0.0706], ["N", 0.3333, 0.6667, 0.0706], ["N", 0.3333, 0.1667, 0.0706], ["N", 0.5, 0.5, 0.0706], ["N", 0.6667, 0.8333, 0.0706], ["N", 0.5, 0.0, 0.0706], ["N", 0.6667, 0.3333, 0.0706], ["N", 0.8333, 0.6667, 0.0706], ["N", 0.8333, 0.1667, 0.0706], ["Ga", 0.0, 0.5, 0.1133], ["Ga", 0.1667, 0.8333, 0.1133], ["Ga", 0.0, 0.0, 0.1133], ["Ga", 0.1667, 0.3333, 0.1133], ["Ga", 0.3333, 0.6667, 0.1133], ["Ga", 0.3333, 0.1667, 0.1133], ["Ga", 0.5, 0.5, 0.1133], ["Ga", 0.6667, 0.8333, 0.1133], ["Ga", 0.5, 0.0, 0.1133], ["Ga", 0.6667, 0.3333, 0.1133], ["Ga", 0.8333, 0.6667, 0.1133], ["Ga", 0.8333, 0.1667, 0.1133], ["N", 0.1667, 0.6667, 0.1272], ["N", 0.3333, 1.0, 0.1272], ["N", 0.1667, 0.1667, 0.1272], ["N", 0.3333, 0.5, 0.1272], ["N", 0.5, 0.8333, 0.1272], ["N", 0.5, 0.3333, 0.1272], ["N", 0.6667, 0.6667, 0.1272], ["N", 0.8333, 1.0, 0.1272], ["N", 0.6667, 0.1667, 0.1272], ["N", 0.8333, 0.5, 0.1272], ["N", 0.0, 0.8333, 0.1272], ["N", 1.0, 0.3333, 0.1272], ["Ga", 0.1667, 0.6667, 0.1699], ["Ga", 0.3333, 1.0, 0.1699], ["Ga", 0.1667, 0.1667, 0.1699], ["Ga", 0.3333, 0.5, 0.1699], ["Ga", 0.5, 0.8333, 0.1699], ["Ga", 0.5, 0.3333, 0.1699], ["Ga", 0.6667, 0.6667, 0.1699], ["Ga", 0.8333, 1.0, 0.1699], ["Ga", 0.6667, 0.1667, 0.1699], ["Ga", 0.8333, 0.5, 0.1699], ["Ga", 0.0, 0.8333, 0.1699], ["Ga", 1.0, 0.3333, 0.1699], ["N", 0.0, 0.5, 0.1839], ["N", 0.1667, 0.8333, 0.1839], ["N", 0.0, 0.0, 0.1839], ["N", 0.1667, 0.3333, 0.1839], ["N", 0.3333, 0.6667, 0.1839], ["N", 0.3333, 0.1667, 0.1839], ["N", 0.5, 0.5, 0.1839], ["N", 0.6667, 0.8333, 0.1839], ["N", 0.5, 0.0, 0.1839], ["N", 0.6667, 0.3333, 0.1839], ["N", 0.8333, 0.6667, 0.1839], ["N", 0.8333, 0.1667, 0.1839], ["Ga", 0.0, 0.5, 0.2265], ["Ga", 0.1667, 0.8333, 0.2265], ["Ga", 0.0, 0.0, 0.2265], ["Ga", 0.1667, 0.3333, 0.2265], ["Ga", 0.3333, 0.6667, 0.2265], ["Ga", 0.3333, 0.1667, 0.2265], ["Ga", 0.5, 0.5, 0.2265], ["Ga", 0.6667, 0.8333, 0.2265], ["Ga", 0.5, 0.0, 0.2265], ["Ga", 0.6667, 0.3333, 0.2265], ["Ga", 0.8333, 0.6667, 0.2265], ["Ga", 0.8333, 0.1667, 0.2265], ["N", 0.1667, 0.6667, 0.2405], ["N", 0.3333, 1.0, 0.2405], ["N", 0.1667, 0.1667, 0.2405], ["N", 0.3333, 0.5, 0.2405], ["N", 0.5, 0.8333, 0.2405], ["N", 0.5, 0.3333, 0.2405], ["N", 0.6667, 0.6667, 0.2405], ["N", 0.8333, 1.0, 0.2405], ["N", 0.6667, 0.1667, 0.2405], ["N", 0.8333, 0.5, 0.2405], ["N", 0.0, 0.8333, 0.2405], ["N", 1.0, 0.3333, 0.2405], ["H", 0.3333, 1.0, 0.2627], ["H", 0.1667, 0.1667, 0.2627], ["H", 0.3333, 0.5, 0.2627], ["H", 0.5, 0.8333, 0.2627], ["H", 0.6667, 0.6667, 0.2627], ["H", 0.6667, 0.1667, 0.2627], ["H", 0.8333, 0.5, 0.2627], ["H", 0.0, 0.8333, 0.2627], ["H", 1.0, 0.3333, 0.2627], ["O", 0.8322, 0.4976, 0.8113], ["Ti", 0.1411, 0.8498, 0.7281], ["Ga", 0.9784, 0.606, 0.6789], ["O", 0.3442, 0.7003, 0.651], ["Ga", 0.4813, 0.6821, 0.6721], ["Ga", 0.1466, 0.2761, 0.821], ["O", 0.6332, 0.5572, 0.7035], ["O", 0.6219, 0.1459, 0.7429], ["O", 0.5972, 0.6731, 0.7691], ["Ga", 0.0135, 0.6757, 0.9454], ["Ti", 0.4795, 0.5389, 0.8002], ["O", 0.0327, 0.3541, 0.8196], ["O", 0.145, 0.2254, 0.8577], ["O", 0.0204, 0.7286, 0.7598], ["O", 0.5627, 0.4484, 0.8146], ["O", 0.567, 0.6973, 0.8237], ["O", 0.8744, 0.3477, 0.7584], ["O", 0.484, 0.5235, 0.6544], ["O", 0.6772, 0.795, 0.9622], ["Ti", 0.3741, 0.8214, 0.851], ["Ga", 0.1407, 0.8904, 0.8883], ["O", 0.7596, 0.2083, 0.8055], ["Ti", 0.4586, 0.1316, 0.8639], ["Ga", 0.5333, 0.57, 0.7342], ["O", 0.3193, 0.1926, 0.9589], ["O", 0.4202, 0.6067, 0.7098], ["O", 0.187, 0.8684, 0.6503], ["O", 0.3126, 0.9305, 0.872], ["Ti", 0.7457, 0.3844, 0.7326], ["O", 0.4431, 0.8284, 0.6994], ["Ti", 0.8671, 0.8329, 0.848], ["O", 0.4653, 0.7599, 0.8726], ["O", 0.6478, 0.9562, 0.7867], ["O", 0.7301, 0.6466, 0.861], ["Ga", 0.6725, 0.6343, 0.941], ["O", 0.3181, 0.9783, 0.7054], ["Ti", 0.2892, 0.6744, 0.7214], ["O", 0.8169, 0.2885, 0.9158], ["O", 0.5288, 0.9677, 0.9594], ["O", 0.1611, 0.822, 0.9612], ["Ga", 0.9179, 0.4028, 0.7988], ["O", 0.656, 0.4001, 0.6509], ["O", 0.1187, 0.4717, 0.9125], ["Ti", 0.9578, 0.015, 0.7369], ["Ga", 0.2701, 0.4883, 0.9349], ["O", 0.7332, 0.5138, 0.7549], ["O", 0.1865, 0.6331, 0.8574], ["Ga", 0.2953, 0.2687, 0.7443], ["O", 0.3723, 0.6601, 0.9543], ["O", 0.1693, 0.6863, 0.6957], ["O", 0.1835, 0.181, 0.793], ["O", 0.1184, 0.2203, 0.7325], ["O", 0.298, 0.4668, 0.8138], ["O", 0.6325, 0.319, 0.8575], ["O", 0.5239, 0.4906, 0.9619], ["Ti", 0.0231, 0.3242, 0.7376], ["Ti", 0.8386, 0.0625, 0.896], ["O", 0.0237, 0.0288, 0.9629], ["Ti", 0.7127, 0.49, 0.8376], ["O", 0.2762, 0.7928, 0.7486], ["O", 0.8639, 0.4802, 0.7059], ["O", 0.3053, 0.3524, 0.919], ["O", 0.5683, 0.1623, 0.9041], ["Ga", 0.4863, 0.3266, 0.9417], ["Ga", 0.9829, 0.3182, 0.665], ["O", 0.002, 0.7766, 0.7008], ["O", 0.3587, 0.2297, 0.65], ["O", 0.3767, 0.1628, 0.7572], ["Ga", 0.9761, 0.3329, 0.9395], ["Ti", 0.1381, 0.1408, 0.9363], ["O", 0.8756, 0.4887, 0.8759], ["O", 0.8213, 0.1915, 0.9623], ["O", 0.5842, 0.6858, 0.9126], ["Ga", 0.8097, 0.9786, 0.6676], ["O", 0.9921, 0.4783, 0.6517], ["Ti", 0.3486, 0.8724, 0.6728], ["O", 0.8531, 0.8565, 0.7603], ["Ga", 0.7089, 0.8259, 0.7944], ["Ga", 0.1915, 0.5503, 0.8225], ["O", 0.1186, 0.0585, 0.6821], ["Ga", 0.0604, 0.563, 0.887], ["Ti", 0.234, 0.2306, 0.675], ["O", 0.3316, 0.7559, 0.8131], ["O", 0.8161, 0.9555, 0.8248], ["Ti", 0.8514, 0.6887, 0.772], ["O", 0.6724, 0.9858, 0.9168], ["O", 0.9491, 0.2905, 0.7031], ["O", 0.6008, 0.2575, 0.9608], ["O", 0.8134, 0.1429, 0.8633], ["O", 0.0905, 0.5731, 0.7931], ["O", 0.1719, 0.4977, 0.7379], ["O", 0.8522, 0.9716, 0.7051], ["Ga", 0.5543, 0.8187, 0.9389], ["O", 0.3755, 0.2034, 0.8827], ["O", 0.894, 0.1271, 0.7567], ["Ti", 0.7321, 0.1221, 0.7687], ["O", 0.9865, 0.5015, 0.9591], ["O", 0.0342, 0.8656, 0.8554], ["O", 0.6442, 0.8308, 0.6536], ["O", 0.9238, 0.9342, 0.6452], ["O", 0.1393, 0.0241, 0.9106], ["O", 0.2018, 0.9172, 0.7972], ["Ti", 0.6505, 0.1366, 0.9378], ["Ti", 0.7194, 0.3593, 0.8954], ["O", 0.5403, 0.0009, 0.8434], ["O", 0.8401, 0.1477, 0.6507], ["O", 0.9139, 0.6843, 0.6505], ["O", 0.3624, 0.3146, 0.7045], ["O", 0.0652, 0.715, 0.9064], ["O", 0.4102, 0.4375, 0.7607], ["O", 0.4039, 0.1488, 0.8265], ["O", 0.1418, 0.3497, 0.9612], ["O", 0.8403, 0.6624, 0.9577], ["O", 0.8285, 0.9076, 0.8811], ["O", 0.1133, 0.9867, 0.7394], ["Ga", 0.2977, 0.3148, 0.8794], ["O", 0.5811, 0.2915, 0.7078], ["Ti", 0.2928, 0.0986, 0.7954], ["Ti", 0.5486, 0.4096, 0.6795], ["Ga", 0.1978, 0.7584, 0.786], ["O", 0.1444, 0.317, 0.653], ["O", 0.638, 0.4455, 0.9166], ["Ti", 0.5595, 0.6597, 0.8709], ["Ti", 0.7184, 0.0605, 0.831], ["Ga", 0.0315, 0.8761, 0.6661], ["O", 0.4825, 0.001, 0.6509], ["Ga", 0.4596, 0.1223, 0.7257], ["O", 0.8261, 0.7328, 0.8091], ["O", 0.4328, 0.4887, 0.8669], ["O", 0.9944, 0.1763, 0.9178]]}, "structure_after_r2scan": {"lattice_angstrom": [[9.567, 5.524, 0.0], [-9.567, 5.524, 0.0], [0.0, 0.0, 45.857]], "sites_fractional": [["Ga", 0.0001, 0.5041, 0.6114], ["Ga", 0.17, 0.8418, 0.6111], ["Ga", 0.9925, 0.9983, 0.6081], ["Ga", 0.1674, 0.3351, 0.6119], ["Ga", 0.3332, 0.6728, 0.6121], ["Ga", 0.3363, 0.1724, 0.6113], ["Ga", 0.4997, 0.5032, 0.614], ["Ga", 0.6634, 0.8325, 0.6119], ["Ga", 0.501, 0.0049, 0.6113], ["Ga", 0.6651, 0.3436, 0.6133], ["Ga", 0.8429, 0.6699, 0.6139], ["Ga", 0.8296, 0.1662, 0.6101], ["N", 0.1666, 0.6714, 0.5983], ["N", 0.3363, 0.0073, 0.5971], ["N", 0.1644, 0.1674, 0.5981], ["N", 0.3327, 0.5037, 0.5988], ["N", 0.5009, 0.8373, 0.5973], ["N", 0.4994, 0.3401, 0.5974], ["N", 0.6714, 0.6682, 0.5999], ["N", 0.8257, 0.9998, 0.5963], ["N", 0.6669, 0.1755, 0.5989], ["N", 0.8347, 0.5024, 0.5978], ["N", 0.0025, 0.8362, 0.5965], ["N", 0.0001, 0.3351, 0.5983], ["Ga", 0.1669, 0.6674, 0.5555], ["Ga", 0.3337, 0.0011, 0.555], ["Ga", 0.1671, 0.1671, 0.5552], ["Ga", 0.3339, 0.5007, 0.5558], ["Ga", 0.5003, 0.8339, 0.5552], ["Ga", 0.5004, 0.3347, 0.5554], ["Ga", 0.6678, 0.6664, 0.5564], ["Ga", 0.8314, 0.9994, 0.5543], ["Ga", 0.6662, 0.1684, 0.5557], ["Ga", 0.8331, 0.5004, 0.5556], ["Ga", 0.0001, 0.8325, 0.5547], ["Ga", 0.0004, 0.3339, 0.5553], ["N", 0.0, 0.5, 0.5413], ["N", 0.1667, 0.8333, 0.5413], ["N", 0.0, 0.0, 0.5413], ["N", 0.1667, 0.3333, 0.5413], ["N", 0.3333, 0.6667, 0.5413], ["N", 0.3333, 0.1667, 0.5413], ["N", 0.5, 0.5, 0.5413], ["N", 0.6667, 0.8333, 0.5413], ["N", 0.5, 0.0, 0.5413], ["N", 0.6667, 0.3333, 0.5413], ["N", 0.8333, 0.6667, 0.5413], ["N", 0.8333, 0.1667, 0.5413], ["Ga", 0.0, 0.5, 0.4986], ["Ga", 0.1667, 0.8333, 0.4986], ["Ga", 0.0, 0.0, 0.4986], ["Ga", 0.1667, 0.3333, 0.4986], ["Ga", 0.3333, 0.6667, 0.4986], ["Ga", 0.3333, 0.1667, 0.4986], ["Ga", 0.5, 0.5, 0.4986], ["Ga", 0.6667, 0.8333, 0.4986], ["Ga", 0.5, 0.0, 0.4986], ["Ga", 0.6667, 0.3333, 0.4986], ["Ga", 0.8333, 0.6667, 0.4986], ["Ga", 0.8333, 0.1667, 0.4986], ["N", 0.1667, 0.6667, 0.4846], ["N", 0.3333, 1.0, 0.4846], ["N", 0.1667, 0.1667, 0.4846], ["N", 0.3333, 0.5, 0.4846], ["N", 0.5, 0.8333, 0.4846], ["N", 0.5, 0.3333, 0.4846], ["N", 0.6667, 0.6667, 0.4846], ["N", 0.8333, 1.0, 0.4846], ["N", 0.6667, 0.1667, 0.4846], ["N", 0.8333, 0.5, 0.4846], ["N", 0.0, 0.8333, 0.4846], ["N", 1.0, 0.3333, 0.4846], ["Ga", 0.1667, 0.6667, 0.4419], ["Ga", 0.3333, 1.0, 0.4419], ["Ga", 0.1667, 0.1667, 0.4419], ["Ga", 0.3333, 0.5, 0.4419], ["Ga", 0.5, 0.8333, 0.4419], ["Ga", 0.5, 0.3333, 0.4419], ["Ga", 0.6667, 0.6667, 0.4419], ["Ga", 0.8333, 1.0, 0.4419], ["Ga", 0.6667, 0.1667, 0.4419], ["Ga", 0.8333, 0.5, 0.4419], ["Ga", 0.0, 0.8333, 0.4419], ["Ga", 1.0, 0.3333, 0.4419], ["N", 0.0, 0.5, 0.428], ["N", 0.1667, 0.8333, 0.428], ["N", 0.0, 0.0, 0.428], ["N", 0.1667, 0.3333, 0.428], ["N", 0.3333, 0.6667, 0.428], ["N", 0.3333, 0.1667, 0.428], ["N", 0.5, 0.5, 0.428], ["N", 0.6667, 0.8333, 0.428], ["N", 0.5, 0.0, 0.428], ["N", 0.6667, 0.3333, 0.428], ["N", 0.8333, 0.6667, 0.428], ["N", 0.8333, 0.1667, 0.428], ["Ga", 0.0, 0.5, 0.3853], ["Ga", 0.1667, 0.8333, 0.3853], ["Ga", 0.0, 0.0, 0.3853], ["Ga", 0.1667, 0.3333, 0.3853], ["Ga", 0.3333, 0.6667, 0.3853], ["Ga", 0.3333, 0.1667, 0.3853], ["Ga", 0.5, 0.5, 0.3853], ["Ga", 0.6667, 0.8333, 0.3853], ["Ga", 0.5, 0.0, 0.3853], ["Ga", 0.6667, 0.3333, 0.3853], ["Ga", 0.8333, 0.6667, 0.3853], ["Ga", 0.8333, 0.1667, 0.3853], ["N", 0.1667, 0.6667, 0.3713], ["N", 0.3333, 1.0, 0.3713], ["N", 0.1667, 0.1667, 0.3713], ["N", 0.3333, 0.5, 0.3713], ["N", 0.5, 0.8333, 0.3713], ["N", 0.5, 0.3333, 0.3713], ["N", 0.6667, 0.6667, 0.3713], ["N", 0.8333, 1.0, 0.3713], ["N", 0.6667, 0.1667, 0.3713], ["N", 0.8333, 0.5, 0.3713], ["N", 0.0, 0.8333, 0.3713], ["N", 1.0, 0.3333, 0.3713], ["H", 0.3333, 1.0, 0.3491], ["H", 0.1667, 0.1667, 0.3491], ["H", 0.3333, 0.5, 0.3491], ["H", 0.5, 0.8333, 0.3491], ["H", 0.6667, 0.6667, 0.3491], ["H", 0.6667, 0.1667, 0.3491], ["H", 0.8333, 0.5, 0.3491], ["H", 0.0, 0.8333, 0.3491], ["H", 1.0, 0.3333, 0.3491], ["Ga", 0.9989, 0.4971, 0.9999], ["Ga", 0.1687, 0.8324, 0.0001], ["Ga", 0.0008, 0.9984, 0.0014], ["Ga", 0.1638, 0.3314, 0.0011], ["Ga", 0.3375, 0.6642, 0.9975], ["Ga", 0.3308, 0.1652, 0.9986], ["Ga", 0.5025, 0.4953, 0.0014], ["Ga", 0.6707, 0.8268, 0.0016], ["Ga", 0.5014, 0.9929, 0.9991], ["Ga", 0.6584, 0.321, 0.9987], ["Ga", 0.8347, 0.6639, 0.9998], ["Ga", 0.8319, 0.1644, 0.0016], ["N", 0.1706, 0.6629, 0.0132], ["N", 0.337, 0.0006, 0.0126], ["N", 0.1678, 0.1671, 0.0147], ["N", 0.3349, 0.4982, 0.0131], ["N", 0.5007, 0.8268, 0.0136], ["N", 0.4977, 0.327, 0.0143], ["N", 0.6692, 0.6604, 0.0152], ["N", 0.8332, 0.9979, 0.0144], ["N", 0.6631, 0.1603, 0.0146], ["N", 0.828, 0.4923, 0.0127], ["N", 0.9993, 0.8302, 0.0144], ["N", 0.9986, 0.3321, 0.0148], ["Ga", 0.1678, 0.666, 0.0559], ["Ga", 0.3344, 0.0008, 0.0558], ["Ga", 0.1676, 0.1672, 0.0568], ["Ga", 0.3336, 0.5005, 0.0561], ["Ga", 0.4994, 0.8323, 0.0563], ["Ga", 0.4997, 0.3319, 0.0564], ["Ga", 0.6675, 0.6657, 0.0571], ["Ga", 0.8335, 0.0001, 0.0568], ["Ga", 0.6657, 0.166, 0.0566], ["Ga", 0.832, 0.4986, 0.0559], ["Ga", 0.9997, 0.8327, 0.0567], ["Ga", 0.9999, 0.3336, 0.0569], ["N", 0.0, 0.5, 0.0706], ["N", 0.1667, 0.8333, 0.0706], ["N", 0.0, 0.0, 0.0706], ["N", 0.1667, 0.3333, 0.0706], ["N", 0.3333, 0.6667, 0.0706], ["N", 0.3333, 0.1667, 0.0706], ["N", 0.5, 0.5, 0.0706], ["N", 0.6667, 0.8333, 0.0706], ["N", 0.5, 0.0, 0.0706], ["N", 0.6667, 0.3333, 0.0706], ["N", 0.8333, 0.6667, 0.0706], ["N", 0.8333, 0.1667, 0.0706], ["Ga", 0.0, 0.5, 0.1133], ["Ga", 0.1667, 0.8333, 0.1133], ["Ga", 0.0, 0.0, 0.1133], ["Ga", 0.1667, 0.3333, 0.1133], ["Ga", 0.3333, 0.6667, 0.1133], ["Ga", 0.3333, 0.1667, 0.1133], ["Ga", 0.5, 0.5, 0.1133], ["Ga", 0.6667, 0.8333, 0.1133], ["Ga", 0.5, 0.0, 0.1133], ["Ga", 0.6667, 0.3333, 0.1133], ["Ga", 0.8333, 0.6667, 0.1133], ["Ga", 0.8333, 0.1667, 0.1133], ["N", 0.1667, 0.6667, 0.1272], ["N", 0.3333, 1.0, 0.1272], ["N", 0.1667, 0.1667, 0.1272], ["N", 0.3333, 0.5, 0.1272], ["N", 0.5, 0.8333, 0.1272], ["N", 0.5, 0.3333, 0.1272], ["N", 0.6667, 0.6667, 0.1272], ["N", 0.8333, 1.0, 0.1272], ["N", 0.6667, 0.1667, 0.1272], ["N", 0.8333, 0.5, 0.1272], ["N", 0.0, 0.8333, 0.1272], ["N", 1.0, 0.3333, 0.1272], ["Ga", 0.1667, 0.6667, 0.1699], ["Ga", 0.3333, 1.0, 0.1699], ["Ga", 0.1667, 0.1667, 0.1699], ["Ga", 0.3333, 0.5, 0.1699], ["Ga", 0.5, 0.8333, 0.1699], ["Ga", 0.5, 0.3333, 0.1699], ["Ga", 0.6667, 0.6667, 0.1699], ["Ga", 0.8333, 1.0, 0.1699], ["Ga", 0.6667, 0.1667, 0.1699], ["Ga", 0.8333, 0.5, 0.1699], ["Ga", 0.0, 0.8333, 0.1699], ["Ga", 1.0, 0.3333, 0.1699], ["N", 0.0, 0.5, 0.1839], ["N", 0.1667, 0.8333, 0.1839], ["N", 0.0, 0.0, 0.1839], ["N", 0.1667, 0.3333, 0.1839], ["N", 0.3333, 0.6667, 0.1839], ["N", 0.3333, 0.1667, 0.1839], ["N", 0.5, 0.5, 0.1839], ["N", 0.6667, 0.8333, 0.1839], ["N", 0.5, 0.0, 0.1839], ["N", 0.6667, 0.3333, 0.1839], ["N", 0.8333, 0.6667, 0.1839], ["N", 0.8333, 0.1667, 0.1839], ["Ga", 0.0, 0.5, 0.2265], ["Ga", 0.1667, 0.8333, 0.2265], ["Ga", 0.0, 0.0, 0.2265], ["Ga", 0.1667, 0.3333, 0.2265], ["Ga", 0.3333, 0.6667, 0.2265], ["Ga", 0.3333, 0.1667, 0.2265], ["Ga", 0.5, 0.5, 0.2265], ["Ga", 0.6667, 0.8333, 0.2265], ["Ga", 0.5, 0.0, 0.2265], ["Ga", 0.6667, 0.3333, 0.2265], ["Ga", 0.8333, 0.6667, 0.2265], ["Ga", 0.8333, 0.1667, 0.2265], ["N", 0.1667, 0.6667, 0.2405], ["N", 0.3333, 1.0, 0.2405], ["N", 0.1667, 0.1667, 0.2405], ["N", 0.3333, 0.5, 0.2405], ["N", 0.5, 0.8333, 0.2405], ["N", 0.5, 0.3333, 0.2405], ["N", 0.6667, 0.6667, 0.2405], ["N", 0.8333, 1.0, 0.2405], ["N", 0.6667, 0.1667, 0.2405], ["N", 0.8333, 0.5, 0.2405], ["N", 0.0, 0.8333, 0.2405], ["N", 1.0, 0.3333, 0.2405], ["H", 0.3333, 1.0, 0.2627], ["H", 0.1667, 0.1667, 0.2627], ["H", 0.3333, 0.5, 0.2627], ["H", 0.5, 0.8333, 0.2627], ["H", 0.6667, 0.6667, 0.2627], ["H", 0.6667, 0.1667, 0.2627], ["H", 0.8333, 0.5, 0.2627], ["H", 0.0, 0.8333, 0.2627], ["H", 1.0, 0.3333, 0.2627], ["O", 0.8361, 0.489, 0.814], ["Ti", 0.1509, 0.8613, 0.7284], ["Ga", 0.9859, 0.615, 0.6793], ["O", 0.3502, 0.7057, 0.6516], ["Ga", 0.4868, 0.6827, 0.671], ["Ga", 0.1705, 0.2957, 0.821], ["O", 0.6453, 0.566, 0.7024], ["O", 0.6378, 0.1631, 0.7435], ["O", 0.6284, 0.6807, 0.7667], ["Ga", 0.0171, 0.6775, 0.9455], ["Ti", 0.4954, 0.5499, 0.7984], ["O", 0.0518, 0.3684, 0.8213], ["O", 0.1733, 0.2357, 0.8568], ["O", 0.0311, 0.7425, 0.7602], ["O", 0.5642, 0.4459, 0.8124], ["O", 0.5888, 0.7099, 0.82], ["O", 0.8897, 0.3581, 0.7594], ["O", 0.4852, 0.5228, 0.6543], ["O", 0.6794, 0.7929, 0.9627], ["Ti", 0.3874, 0.8353, 0.8508], ["Ga", 0.1452, 0.8931, 0.8885], ["O", 0.7782, 0.2129, 0.8061], ["Ti", 0.4667, 0.1396, 0.8676], ["Ga", 0.5435, 0.5792, 0.7326], ["O", 0.3165, 0.1934, 0.9586], ["O", 0.4325, 0.6218, 0.7092], ["O", 0.1917, 0.8784, 0.651], ["O", 0.3219, 0.9398, 0.8737], ["Ti", 0.7584, 0.3911, 0.7331], ["O", 0.4494, 0.843, 0.7005], ["Ti", 0.8734, 0.8338, 0.8455], ["O", 0.489, 0.7752, 0.8695], ["O", 0.653, 0.9642, 0.7853], ["O", 0.7405, 0.6489, 0.8595], ["Ga", 0.6744, 0.6301, 0.941], ["O", 0.3281, 0.9921, 0.706], ["Ti", 0.299, 0.6876, 0.7217], ["O", 0.8233, 0.2968, 0.9171], ["O", 0.5357, 0.9713, 0.9596], ["O", 0.1623, 0.8256, 0.9614], ["Ga", 0.9337, 0.4108, 0.7999], ["O", 0.658, 0.3999, 0.6508], ["O", 0.1271, 0.4759, 0.9128], ["Ti", 0.974, 0.0304, 0.7349], ["Ga", 0.2767, 0.4936, 0.9356], ["O", 0.7474, 0.5187, 0.7553], ["O", 0.2042, 0.6455, 0.8585], ["Ga", 0.3048, 0.2761, 0.7463], ["O", 0.3762, 0.6642, 0.9552], ["O", 0.1779, 0.699, 0.6961], ["O", 0.2051, 0.2021, 0.7918], ["O", 0.1322, 0.2334, 0.7324], ["O", 0.3165, 0.4858, 0.8135], ["O", 0.6378, 0.3245, 0.8584], ["O", 0.5252, 0.487, 0.9616], ["Ti", 0.0356, 0.3364, 0.7377], ["Ti", 0.8411, 0.0549, 0.8956], ["O", 0.0215, 0.0294, 0.9625], ["Ti", 0.7107, 0.4883, 0.8366], ["O", 0.2843, 0.8043, 0.7491], ["O", 0.8764, 0.487, 0.7062], ["O", 0.3162, 0.3633, 0.9193], ["O", 0.5849, 0.163, 0.9026], ["Ga", 0.477, 0.3253, 0.9378], ["Ga", 0.9866, 0.3228, 0.6653], ["O", 0.0071, 0.7849, 0.7018], ["O", 0.352, 0.2236, 0.6503], ["O", 0.3954, 0.1779, 0.7587], ["Ga", 0.9828, 0.3361, 0.9393], ["Ti", 0.1376, 0.1413, 0.9363], ["O", 0.889, 0.4924, 0.8771], ["O", 0.8266, 0.1951, 0.9625], ["O", 0.5858, 0.6878, 0.9133], ["Ga", 0.8131, 0.9839, 0.6678], ["O", 0.9991, 0.4849, 0.6521], ["Ti", 0.3558, 0.8831, 0.6736], ["O", 0.8716, 0.8815, 0.761], ["Ga", 0.7221, 0.8417, 0.7915], ["Ga", 0.2083, 0.5668, 0.8229], ["O", 0.1173, 0.0643, 0.6857], ["Ga", 0.0739, 0.5703, 0.8872], ["Ti", 0.2377, 0.2349, 0.6763], ["O", 0.3418, 0.771, 0.8132], ["O", 0.8272, 0.9629, 0.8232], ["Ti", 0.8565, 0.7035, 0.7697], ["O", 0.6824, 0.9878, 0.9177], ["O", 0.9585, 0.2963, 0.7035], ["O", 0.5986, 0.2562, 0.9596], ["O", 0.8191, 0.1427, 0.864], ["O", 0.0999, 0.5861, 0.7946], ["O", 0.1843, 0.51, 0.738], ["O", 0.851, 0.9766, 0.7055], ["Ga", 0.5596, 0.8225, 0.9399], ["O", 0.4003, 0.2214, 0.8916], ["O", 0.9079, 0.1383, 0.7561], ["Ti", 0.7472, 0.1328, 0.7686], ["O", 0.994, 0.5051, 0.9593], ["O", 0.0392, 0.8709, 0.8556], ["O", 0.6499, 0.8335, 0.6534], ["O", 0.934, 0.9466, 0.6461], ["O", 0.138, 0.0252, 0.9101], ["O", 0.2185, 0.9348, 0.7982], ["Ti", 0.6592, 0.1435, 0.9382], ["Ti", 0.7314, 0.3694, 0.8955], ["O", 0.5474, 0.0167, 0.8431], ["O", 0.8425, 0.1526, 0.651], ["O", 0.9179, 0.6908, 0.6512], ["O", 0.3719, 0.3227, 0.7047], ["O", 0.0738, 0.7197, 0.9067], ["O", 0.4199, 0.4528, 0.7595], ["O", 0.3982, 0.161, 0.8319], ["O", 0.1454, 0.3496, 0.9609], ["O", 0.8441, 0.6635, 0.958], ["O", 0.813, 0.8935, 0.8788], ["O", 0.1281, 0.0, 0.7407], ["Ga", 0.3209, 0.3272, 0.8797], ["O", 0.5919, 0.3012, 0.7082], ["Ti", 0.3105, 0.116, 0.7975], ["Ti", 0.5559, 0.4138, 0.68], ["Ga", 0.2015, 0.7704, 0.7862], ["O", 0.1469, 0.3185, 0.6534], ["O", 0.6482, 0.4548, 0.9167], ["Ti", 0.5812, 0.6742, 0.8722], ["Ti", 0.7262, 0.0637, 0.8313], ["Ga", 0.0364, 0.8844, 0.6672], ["O", 0.4891, 0.0073, 0.6509], ["Ga", 0.4715, 0.1335, 0.7266], ["O", 0.8439, 0.7357, 0.8075], ["O", 0.4552, 0.5011, 0.867], ["O", 0.9963, 0.1767, 0.917]]}, "definitions": "The barrier for holes is the channel's valence edge less the insulator's, and that for electrons is the insulator's conduction edge less the channel's. By our own rule, the glass's valence edge passes over one filled level for every 20 anions, which in oxides usually puts it 0.2 to 0.7 eV under the highest, and with nitrogen can put it further. Its conduction edge passes over up to as many empty levels that are spread over fewer than ten atoms.", "run_times": ["r²SCAN and HSE06 on the channel's crystal (4 atoms): 11 s on 16 vCPUs (Intel Xeon).", "melt, quench and vibrations of the glass with PET-MAD, 6 runs (110 atoms): 2,395 to 4,242 s each on 4 vCPUs (AMD EPYC).", "r²SCAN relaxation of the glass in the DFT code, 6 runs (110 atoms): 220 to 949 s each on 16 vCPUs (AMD EPYC, Intel Xeon).", "levels of the glass in the DFT code, once with HSE06 and twice with dielectric-dependent PBE0, 6 runs (110 atoms): 337 to 811 s each on 16 vCPUs (AMD EPYC, Intel Xeon).", "melt and quench of the insulator on the channel with PET-MAD, 10 runs (298 atoms): 1,313 to 3,995 s each on 16 vCPUs (AMD EPYC).", "r²SCAN relaxation of the stack in the DFT code, 10 runs (388 atoms): 350 to 1,284 s each on 16 vCPUs (AMD EPYC, Intel Xeon)."]}